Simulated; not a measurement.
{"formula": "Ca4AsNSe", "space_group": "I4mm", "property": "orbital make-up of the electronic states", "method": {"name": "r²SCAN, with Löwdin's projections of the states", "program": "our DFT code", "known_error": "In our tests on 61 crystals, our DFT code and VASP agreed within 0.05 eV on a centre and 1 point on a share nine times in ten, but another choice of orbitals often changes a share by 10 to 60% of itself, and typically moves a centre by 0.1 eV, or by 0.3 for an early metal's d and 0.7 for a metal's p."}, "notes": ["Our DFT code projects the states on free atoms' orbitals, made orthogonal by Löwdin's method, and our own script averages over energy, so counts and shares are approximate.", "A shell's centre is the mean energy of the middle 80% of its filled states, over all its element's atoms, and its marks are the means around their 10% and 90% points. Its count includes its share of the bonds, so a formally empty shell has one too.", "What a shell has below the lowest energy that is counted, as in the 2s bands of N, O and F, is left out, so its count can be short.", "Energies are from the valence-band top, and states are counted down to −12 eV, or −17 for As 4s. A shell may have gaps between its marks, so its centre is a mean and needn't be a level. Weight in a distant band can pull a mark far out, and the centre too.", "The shares of the highest filled and the lowest empty state are means over any states that are degenerate with them. Those within 0.3 eV can differ, since a flatter band nearby can outweigh that state.", "The rest of the states lies in shells that aren't named, such as most elements' outer s, or in no orbital, as between the atoms. Most metals' empty p shells aren't projected on, so their neighbours' counts and shares take in part of that weight.", "The empty d shell of Ca is projected on for the shares, and not for the counts.", "The d shell of Ca is wide enough to take in part of the neighbours' states, so its weight in the filled states can be too high.", "These states are calculated without spin–orbit coupling, which would split Se 4p.", "The remaining notes are on the crystal's structure and ground state.", "The gap in r²SCAN is typically 20 to 30% too narrow, by our tests."], "values": {"filled_shells": {"As 4s": {"electrons_per_atom": 1.8, "centre_eV": -9.45, "lower_mark_eV": -9.6, "upper_mark_eV": -9.3}, "As 4p": {"electrons_per_atom": 5.0, "centre_eV": -1.31, "lower_mark_eV": -2.3, "upper_mark_eV": -0.8}, "N 2p": {"electrons_per_atom": 4.9, "centre_eV": -1.34, "lower_mark_eV": -2.4, "upper_mark_eV": -0.6}, "Se 4p": {"electrons_per_atom": 5.4, "centre_eV": -3.11, "lower_mark_eV": -3.6, "upper_mark_eV": -2.0}}, "shares_within_0.3_eV_of_the_valence_band_top_percent": {"N 2p": 53, "As 4p": 24, "Ca 3d": 13, "Se 4p": 6, "the rest": 4}, "shares_within_0.3_eV_of_the_conduction_band_bottom_percent": {"Ca 3d": 88, "As 4p": 1, "Se 4p": 1, "the rest": 10}, "shares_of_the_highest_filled_state_percent": {"N 2p": 54, "As 4p": 27, "Ca 3d": 8, "Se 4p": 8, "the rest": 3}, "shares_of_the_lowest_empty_state_percent": {"Ca 3d": 90, "the rest": 10}}, "structure": {"cell": {"a": 4.637, "c": 15.121}, "sites": [["Ca", "2a", 0, 0, 0], ["Ca", "2a", 0, 0, 0.3279], ["Ca", "4b", 0, 0.5, 0.1597], ["As", "2a", 0, 0, 0.5237], ["N", "2a", 0, 0, 0.1725], ["Se", "2a", 0, 0, 0.8047]], "relaxed_in": "r²SCAN", "starting_structure": "a calculated one from the Alexandria database"}, "ground_state": {"method": "r²SCAN", "program": "our DFT code", "energy_above_hull_meV_per_atom": 34, "magnetic_order": "none"}, "run_times": {"this_property": ["Our DFT code, r²SCAN single point with density of states, 2 runs (7 atoms, 6×6×6 k-mesh, 13×13×13 k-mesh for the density of states): 20 to 22 s each on 16 vCPUs (AMD EPYC).", "Of these, the runs added for the analysis of the shells (methods run: r²SCAN) used 5.3 vCPU-minutes.", "Of these, the runs added for the analysis of the band edges (methods run: r²SCAN) used 5.9 vCPU-minutes.", "A calculation may also rest on runs that weren't added for it."]}}